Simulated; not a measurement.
{"formula": "YVO4", "space_group": "I4_1/amd", "property": "phonon-limited carrier mobility", "of": {"carriers": "holes"}, "method": {"name": "Iterated Boltzmann equation with all phonons and electron–phonon matrix elements in PBEsol at the structure given, dipoles and quadrupoles included, on bands that our own script fitted to HSE06's, without spin–orbit coupling", "program": "ABINIT 10.8.3, and our DFT code for HSE06's bands"}, "notes": ["The conductivity mass is the harmonic mean over three axes.", "Values without an axis are means over directions.", "The acoustic phonons' share is that of the resistivity's mean over directions, on the coarser mesh of wavevectors.", "The remaining notes are on the crystal's structure and ground state.", "In our tests on thirteen oxides of pentavalent V, the gap in r²SCAN was from 13% narrower than the measured one to 30% wider, and more often wider."], "caution": "Some of these results are doubtful; see the notes after them.", "values": {"drift_mobility_300K_cm2_per_V_s": 2.8, "drift_mobility_by_axis_300K_cm2_per_V_s": {"a": 3.5, "c": 1.5}, "weighted_mobility_300K_cm2_per_V_s": 40, "diffusion_coefficient_300K_cm2_per_s": 0.072, "momentum_relaxation_time_300K_fs": 6.3, "acoustic_branches_share_of_resistance_to_nearest_5_percent": 5, "conductivity_mass_300K_in_electron_masses": 3.9, "conductivity_mass_by_axis_300K_in_electron_masses": {"a": 3.2, "c": 7.1}, "density_of_states_mass_of_all_valleys_300K_in_electron_masses": 5.8, "effective_density_of_states_300K_1e19_per_cm3": 35, "modelled_seebeck_coefficient_at_1e18_per_cm3_300K_microvolt_per_K": 650, "modelled_highest_power_factor_300K_microwatt_per_cm_K2": 3.4, "electronic_permittivity": 3.8, "static_permittivity": 11.5, "highest_phonon_energy_meV": 120}, "structure": {"origin_choice": 2, "cell": {"a": 7.129, "c": 6.284}, "sites": [["Y", "4a", 0, 0.75, 0.125], ["V", "4b", 0, 0.25, 0.375], ["O", "16h", 0, 0.066, 0.2014]], "relaxed_in": "r²SCAN", "starting_structure": "a measured one from the Crystallography Open Database"}, "measured": ["The measured static permittivity is 9.32, in the basal plane, for an electric field perpendicular to the optical axis, between 13 and 80 K, by microwave dielectric resonance, on a single crystal (Jacob et al., arXiv:1209.5255, 2012).", "A static permittivity can change greatly with temperature where a phonon is soft."], "ground_state": {"method": "r²SCAN", "program": "our DFT code", "energy_above_hull_meV_per_atom": 0, "magnetic_order": "none"}, "notes_on_the_results": {"notes": ["At their thermal speed the carriers would travel less than 0.5 nm between collisions, so transport in bands, which the calculation assumes, doesn't hold.", "The holes lie in one valley at Γ.", "The permittivities are PBEsol's, with its gap widened by 1.54 eV, as much as HSE06 widens it between PBEsol's edges. 1/ε∞ − 1/ε₀, together with the polar phonons' energy, sets how strongly those of long wavelength scatter. At shorter wavelengths the scattering keeps more of PBEsol's own screening.", "The Seebeck coefficient and the power factor are from a model with these carriers alone, in which the conductivity is a power of the energy, fitted to the Boltzmann equation's solution. The power factor is the highest within the doping that the model covers, at about 3 × 10²⁰ per cm³. The model leaves out scattering by dopants, screening by their carriers, and phonon drag. In our tests on 19 samples of seven crystals, within the doping that it covers, it gave 0.3 to 1.4 times the measured Seebeck coefficients, and typically 0.8 times. It gave 1.2 to 6 times four measured power factors. Whether a crystal with so wide a gap can be doped that far isn't calculated.", "With PBEsol's own bands (conductivity mass 4.2 mₑ) and electronic permittivity (4.2), the mobility would be about 0.88 times as high. With a third as many wavevectors for the carriers, the mobility is 9% higher, so a finer mesh would probably lower it further. That is for the mean. The coarser mesh gives 3.9 in the basal plane and 1.6 along c.", "The holes are so heavy that they may be trapped as polarons and hop. Their mobility would then be far lower than this.", "The remaining notes are on the crystal's structure and ground state.", "Only estimates put some other structures of this formula higher, so one may still be lower. They rest on stored DFT results in our DFT code's r²SCAN and our DFT code's r²SCAN+rVV10, shifted by a fit to the scale of our DFT code's r²SCAN. Only the shift depends on structures that a learned potential relaxed."], "on_the_method": {"known_error": "It leaves out defects, dopants, polarons and two-phonon scattering, and our tests, in which ten mobilities came out 0.7 to 3.2 times those measured, had no carriers as slow as these."}}, "run_times": {"this_property": ["ABINIT, PBEsol search for band valleys with its ground state (12 atoms): 13 min on 32 vCPUs (AMD EPYC).", "ABINIT, PBEsol DFPT electron–phonon coupling with its ground state and iterative Boltzmann mobilities (12 atoms, 3×3×3 q-mesh, k-meshes up to 12×12×12 near the band edge): 3.6 h on 60 vCPUs (Intel Xeon)."]}}